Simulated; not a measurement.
{"formula": "Ca2Ga2GeO7", "space_group": "P2_1", "property": "second-order optical susceptibility", "method": {"name": "r²SCAN perturbation theory to third order, for the electrons at low frequency with the ions held", "program": "The DFT code, with our own scripts for the figures over directions", "known_error": "In our tests on 17 crystals with gaps over 1.5 eV in r²SCAN, a main entry was typically 15% from the one measured with infrared light and at worst 3 times it, in NaNO₂, and small entries were far rougher."}, "notes": ["The response has local fields but no excitons, and keeps r²SCAN's own gap, which is about 3.9 eV on its k-mesh, though a mesh can miss the band edges.", "d is half of χ⁽²⁾, in Voigt's notation with x along a, y along b and z normal to both. Symmetry, and Kleinman's at low frequency, gives the entries that aren't listed, and all change sign in the inverted crystal.", "A powder's d is Kurtz and Perry's root mean square over orientations, which ignores phase matching. The largest d is a size, without its sign.", "Miller's ratio is the powder's d over the cube of the mean linear susceptibility.", "The remaining notes are on the crystal's structure and ground state.", "The gap in r²SCAN is typically 20 to 30% too narrow, by our tests."], "values": {"powder_d_pm_per_V": 0.36, "largest_d_with_pump_and_harmonic_polarised_alike_pm_per_V": 0.5, "light_polarised_for_that_d": "along b", "d_pm_per_V": {"d22": 0.5, "d23": -0.38, "d14": 0.2, "d16": 0.18}, "refractive_indices_for_light_polarised": {"at θ = 83° from z and φ = 180° from x": 1.768, "along b": 1.778, "at θ = 7° from z and φ = 0° from x": 1.779}, "miller_ratio_pm_per_V": 0.036}, "structure": {"cell": {"a": 5.183, "b": 7.878, "c": 7.905, "beta": 91.38}, "sites": [["Ca", "2a", 0.004, 0, 0.3942], ["Ca", "2a", 0.0259, 0.317, 0.0704], ["Ga", "2a", 0.4695, 0.5233, 0.8966], ["Ga", "2a", 0.497, 0.6673, 0.2558], ["Ge", "2a", 0.4519, 0.812, 0.6072], ["O", "2a", 0.1869, 0.024, 0.1109], ["O", "2a", 0.2168, 0.3074, 0.3912], ["O", "2a", 0.2901, 0.3332, 0.8206], ["O", "2a", 0.2979, 0.5661, 0.0931], ["O", "2a", 0.2815, 0.7479, 0.4204], ["O", "2a", 0.2994, 0.0097, 0.6331], ["O", "2a", 0.3025, 0.6859, 0.7609]], "relaxed_in": "r²SCAN", "starting_structure": "a calculated one from the Materials Project"}, "ground_state": {"method": "r²SCAN", "program": "dft", "energy_above_hull_meV_per_atom": 23, "magnetic_order": "none"}, "run_times": {"this_property": ["r²SCAN DFPT Raman tensors and χ⁽²⁾ with their ground state (24 atoms, 12 k-points, 45-point k-mesh for the density and further k-points of its own for the field's response): 3.6 min on 16 vCPUs (Intel Xeon)."]}}